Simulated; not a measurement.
{"formula": "ScFe2", "space_group": "P6_3/mmc", "property": "relaxed structure and ground state", "method": {"name": "PBE", "program": "VASP 6.6.1", "in_general": "The crystal is relaxed with density functional theory in VASP, a plane-wave PAW code, using PBE, a GGA functional, with spin. DFT starts from a learned potential's guess (PET-MAD or PET-OMat) where that lies near the starting structure, and from the starting structure too where the guess goes far. A few collinear magnetic orders are tried wherever a moment survives, and the relaxation keeps the starting symmetry unless such an order lowers it. All this is at 0 K, for perfectly ordered crystals, without zero-point energy, spin–orbit coupling, a Hubbard U or long-range dispersion forces. VASP gives the energies, forces and stresses, and our own optimiser moves the atoms and the cell, with the stress corrected for the finite cutoff."}, "structure": {"cell": {"a": 4.904, "c": 8.058}, "sites": [["Sc", "4f", "1/3", "2/3", 0.0626], ["Fe", "2a", 0, 0, 0], ["Fe", "6h", 0.8322, 0.6644, 0.25]], "relaxed_in": "PBE", "starting_structure": "a calculated one from the Materials Project", "before_relaxation": {"space_group": "P6_3/mmc", "cell": {"a": 4.988, "c": 8.138}, "sites": [["Sc", "4f", "1/3", "2/3", 0.0633], ["Fe", "2a", 0, 0, 0], ["Fe", "6h", 0.8331, 0.6662, 0.25]]}}, "values": {"volume_Å3_per_atom": 13.98, "density_g_per_cm3": 6.2, "formation_energy_eV_per_atom": -0.258, "band_gap_eV": 0.0, "magnetic_order": "ferromagnetic", "net_spin_moment_μB_per_formula_unit": 2.65, "largest_atomic_spin_moment_μB": 1.7}, "notes_on_the_results": {"notes": ["Relaxed ScFe₂: space group P6_3/mmc, 12 atoms in the primitive cell, 13.98 Å³ per atom, 6.20 g/cm³", "Neighbours: Sc has 12 Fe at 2.88 Å and 4 Sc (3 at 3.01 and 1 at 3.02 Å). Fe1 has 6 Fe at 2.47 Å and 6 Sc at 2.88 Å [icosahedron]. Fe2 has 6 Fe (2 at 2.44 and 4 at 2.47 Å) and 6 Sc at 2.88 Å [icosahedron].", "Formation energy: −0.258 eV per atom, from hcp Sc (space group P6_3/mmc) and ferromagnetic bcc Fe (space group Im-3m).", "Magnetism: ferromagnetic, with a net moment of 2.65 μB per formula unit (μ₀M = 0.736 T). The moments within atomic spheres, whose radii are about 0.4 of each atom's shortest bond and so grow with it, are Sc −0.38, Fe1 1.62, Fe2 1.70 μB. The opposed moments on Sc are too small to count in the order's name, and over 0.5 μB they would make it ferrimagnetic.", "This is the lowest state found from 17 collinear starts. On the structure relaxed from parallel spins, rougher runs with fewer k-points give the states these energies in meV per Fe, by the share of pairs that are opposed: parallel, 0; none of Fe2–Fe2 at 2.44 Å, half of Fe1–Fe2 at 2.47 Å and none of Fe1–Fe1 at 4.03 Å, +39; none of Fe2–Fe2 at 2.44 Å, half of Fe1–Fe2 at 2.47 Å and all of Fe1–Fe1 at 4.03 Å, +56. With each relaxed and with the full k-points, the best other state lies 35 meV per Fe higher. The list leaves out further states, from +60 up.", "Band gap (PBE): none, so it is a metal. The density of states at the Fermi level, averaged over about 0.1 eV, is 0.77 per eV per atom. Its spin polarisation is 17%, in favour of the majority spin."]}, "run_times": {"this_calculation": ["VASP, PBE single point, 15 runs (12 atoms): from 85 s (196 k-points, light settings) to 59 min (144 k-points, spin-polarised, light settings) on 16 vCPUs, summing to 1.9 h.", "VASP, PBE single point, 6 runs (24 atoms, spin-polarised, light settings): from 13 min (72 k-points) to 3.3 h (96 k-points) on 32 vCPUs, summing to 6.4 h.", "The learned potential PET-OMat, finite-difference Hessian to precondition DFT's relaxation, 4 runs: from 10 s (12 atoms) to 14 s (24 atoms) on 4 vCPUs (AMD EPYC), summing to 49 s.", "VASP, PBE relaxation, 3 runs (12 atoms, spin-polarised): from 5.1 min (320 k-points, 2 steps) to 19 min (144 k-points, 3 steps) on 16 vCPUs, summing to 36 min.", "VASP, PBE single point, with its SCF unconverged (24 atoms, 96 k-points, spin-polarised, light settings): 4.3 h on 32 vCPUs (Intel Xeon).", "VASP, check of an input that wasn't run, unfinished: 2 s on 32 vCPUs (AMD EPYC).", "VASP, PBE relaxation, unfinished (24 atoms, 60 k-points, spin-polarised): 5.0 h on 32 vCPUs (AMD EPYC).", "VASP, PBE single point, unfinished (24 atoms, 144 k-points, spin-polarised): 10 h on 32 vCPUs (AMD EPYC).", "VASP, PBE single point with band energies (12 atoms, 320 k-points, bands at 88 k-points, spin-polarised): 22 min on 16 vCPUs (AMD EPYC).", "Together these used 869 vCPU-hours."]}}